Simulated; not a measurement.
{"material": "amorphous SiO₂/largely crystalline HfO₂ with an oxide layer of Gd, at 10.9×10¹⁴ cations/cm²", "family": "thinner and thicker dipole layers between amorphous silica and largely crystalline hafnia", "design": {"dopant": "Gd", "codopant": null, "share": 50, "cations": 12}, "added_cations_1e14_per_cm2": {"Gd": 10.88}, "method": "Learned potentials made this structure. NEP89 quenched the two films, and PET-MAD relaxed them, and then, with every mass set to 25 u, melted the middle of the stack at 5000 K, held it at 3200 K for 4.5 ps, cooled it to 1400 K in 9 ps and then to 100 K, and relaxed it. r²SCAN in VASP at 420 eV (PAW, Γ point, dipole correction) then relaxed it for up to 12 steps, towards 0.12 eV/Å. Atoms tagged 0 stayed where the potentials put them, and those tagged 2 moved as one body. A threshold shift is the vacuum step of a blank, which is the same stack with a layer of HfO₂, less this stack's. The learned potential is poor for open 4f shells, so it melted Y in place of Gd, and only the DFT relaxation tells the two apart. There Gd is trivalent, with its 4f electrons held in the core, so their levels are left out of the gap. Our DFT code has no PAW file of Eu, Gd or Yb with 4f in the core, so VASP calculated these cells. The undoped ones are our DFT code's. The blank's layer has as many cations as this one. What HSE06 adds to the blank is taken from a blank with eight. No cell was tested for whether bonds still join the silica to the hafnia.", "check_against_measurements": "At this dose the method failed its check. With La, Al and Y, mean shifts from the blank were 0.37 V off, where predicting no shift gives 0.29, though the three came out in the measured order. From the stack with no layer, which wasn't the check's zero, they were 0.20 V off. The measured values were interpolated or scaled from other doses, and the other elements and quantities are unchecked at this one. Measured with Gd alone, in other stacks: about −0.35 V from a cap of unknown dose, though +0.11 V without the gate's silicon overlayer (Caraveo-Frescas et al., Applied Physics Letters, 2012).", "limits": "There is no silicon channel, gate metal or fixed charge, and the layer was put at the interface by hand. The potentials have no explicit long-range electrostatics. PET-MAD's energies favour large dipoles more than r²SCAN's do, so it probably exaggerates differences between layers. The slab's free faces can set its gap. The melt's height is fixed by an assumed volume for each oxide, which the added thickness mostly repeats.", "note": "This is one small glass. Its step scatters from glass to glass by 0.6 to 1.2 V, depending on the layer, so only the mean of many is a prediction. A state's shares are of its weight inside VASP's PAW spheres, and another division would give other shares.", "zero_of_the_shifts": "The blank only adds HfO₂ to HfO₂, which should shift nothing, yet its vacuum step lies 0.41 ± 0.05 V from that of the stack with no layer, for an unknown cause. So the zero of these shifts is unsure by about that much, and those from the blank were mostly more negative than the measured ones.", "threshold_shift_of_all_cells_V": {"mean": -0.701, "standard_error": 0.078, "cells": 128, "mean_from_the_stack_with_no_layer": -0.291}, "r2SCAN": {"vacuum_step_hafnia_less_silica_eV": -0.953, "slab_gap_eV": 4.391, "highest_filled_state_shares": {"Si": 0.0, "O": 0.91, "Hf": 0.05, "Gd": 0.04}, "lowest_empty_state_shares": {"Si": 0.0, "O": 0.15, "Hf": 0.79, "Gd": 0.06}, "threshold_shift_V": -1.122, "largest_force_left_eV_per_angstrom": 0.855, "dopants": {"Gd": {"effective_coordination_number": 5.63, "oxygen_bond_angstrom": 2.301, "share_of_its_oxygens_on_Si": 0.51, "share_of_its_oxygens_on_Hf": 0.56}}, "Si_O_Si_bridges": 37, "oxygens_on_one_Si": 22, "O_O_bonds": 0}, "structure_from_the_learned_potentials": {"cell_angstrom": [10.5, 10.5, 30.0], "elements": "Si Si Si O O Si O Si O O O O O Si O Si O Si O O O Si O O Si O O O O O Si Si Si O Si Si O Si O O O O Si O Si O O O O O Si Si O O O Si Si O O O Si O O Si O O O O O O O O Hf O O O Hf O O O O O O O O O O O Hf Hf O O O O Hf O Hf Hf Hf Hf Hf O O O O Hf O Hf O Hf Hf O O O O Hf O O Hf O Hf Hf Hf O O Hf Hf O Hf Hf O O O O Hf O O O O O O O O O O Gd Gd O O Gd O Gd Gd O O Gd O Gd O O Gd O O O O O O Gd O O Gd O Gd Gd", "tags": "100000100111101010100010000011111100110000011010001111111110111101101000122212212212222111111221112121211212122211211122211221112212212111221221111111111111111111111111111111", "positions_angstrom": [[5.988, 9.572, 17.51], [4.351, 6.326, 8.626], [2.448, 8.462, 7.777], [2.838, 4.144, 5.937], [7.627, 9.33, 5.079], [5.653, 1.527, 7.527], [5.186, 0.694, 8.859], [7.677, 0.293, 5.774], [6.146, 0.677, 6.207], [2.639, 10.287, 14.67], [9.745, 2.233, 12.179], [4.02, 6.557, 10.191], [3.622, 7.336, 12.533], [7.079, 5.138, 5.88], [7.199, 1.393, 11.657], [1.261, 4.443, 6.187], [1.576, 3.438, 10.198], [0.442, 7.311, 6.128], [4.316, 9.281, 10.612], [1.574, 8.473, 6.394], [0.241, 3.421, 5.386], [9.214, 2.897, 5.702], [8.094, 6.371, 9.682], [8.537, 1.519, 5.043], [8.112, 7.9, 5.709], [5.745, 7.101, 8.468], [7.882, 7.853, 7.33], [10.353, 6.924, 7.579], [0.853, 5.965, 9.832], [7.28, 4.347, 16.51], [0.264, 7.338, 9.202], [8.789, 1.351, 11.224], [9.842, 8.779, 11.917], [9.944, 8.081, 10.439], [7.291, 6.694, 8.319], [4.309, 4.074, 6.616], [7.26, 4.442, 11.32], [9.534, 1.215, 16.424], [3.362, 9.729, 8.125], [4.557, 2.524, 6.928], [8.149, 4.062, 5.318], [8.451, 0.153, 7.192], [8.473, 1.536, 8.06], [0.678, 9.036, 12.8], [3.896, 10.428, 9.464], [7.405, 5.312, 7.471], [1.445, 8.423, 9.037], [3.285, 7.091, 7.691], [7.002, 2.208, 8.13], [9.685, 7.836, 5.275], [4.539, 7.725, 11.203], [8.573, 5.077, 10.625], [9.123, 10.258, 11.639], [5.355, 5.228, 13.184], [9.44, 5.587, 11.9], [8.787, 4.215, 15.876], [2.652, 2.36, 10.87], [8.985, 1.337, 9.598], [1.965, 2.004, 12.266], [4.376, 4.826, 8.05], [3.943, 5.948, 13.505], [4.882, 8.424, 17.165], [4.117, 2.987, 10.994], [0.617, 4.422, 9.353], [0.984, 4.418, 7.807], [2.793, 0.956, 10.015], [9.645, 0.093, 15.228], [9.368, 2.627, 7.3], [9.546, 4.13, 9.708], [7.318, 6.586, 5.145], [1.026, 5.926, 5.549], [5.529, 4.662, 5.69], [8.821, 8.065, 19.137], [3.664, 6.481, 23.134], [6.152, 1.235, 24.894], [3.665, 9.98, 23.136], [6.08, 3.079, 20.79], [6.194, 6.481, 22.937], [0.947, 6.477, 22.958], [2.308, 2.709, 19.337], [6.151, 4.732, 24.891], [3.352, 1.227, 24.954], [2.241, 10.188, 19.223], [8.592, 8.229, 24.957], [0.906, 4.728, 24.914], [6.152, 8.238, 24.887], [8.921, 2.974, 23.142], [7.42, 6.464, 18.801], [0.855, 9.767, 20.801], [3.447, 4.721, 18.798], [0.148, 1.227, 21.197], [2.249, 4.872, 20.557], [10.287, 4.77, 21.323], [6.194, 9.988, 22.933], [2.203, 6.478, 24.537], [4.729, 2.449, 14.284], [1.075, 6.521, 20.782], [0.72, 6.347, 17.306], [10.039, 1.226, 23.437], [8.993, 1.306, 19.492], [7.444, 9.979, 24.522], [10.157, 8.149, 21.254], [0.948, 9.979, 22.956], [9.081, 2.616, 15.761], [2.039, 4.685, 17.253], [2.203, 2.977, 24.537], [3.876, 6.639, 14.968], [10.036, 4.726, 23.44], [7.476, 8.894, 17.501], [7.444, 6.479, 24.524], [2.203, 9.978, 24.538], [8.921, 9.977, 23.14], [4.967, 4.754, 21.341], [10.112, 2.967, 19.385], [6.196, 2.977, 22.934], [4.47, 0.64, 14.998], [5.488, 10.044, 19.005], [5.086, 1.252, 21.319], [7.444, 2.975, 24.523], [3.352, 8.228, 24.953], [4.783, 4.731, 23.418], [0.99, 3.206, 20.832], [6.207, 6.427, 20.688], [0.948, 2.972, 22.955], [3.667, 2.98, 23.138], [6.24, 10.031, 20.903], [2.21, 1.292, 18.047], [10.158, 6.418, 19.286], [4.782, 8.232, 23.416], [4.784, 1.23, 23.417], [9.809, 9.911, 19.445], [0.907, 8.23, 24.914], [8.59, 4.725, 24.955], [4.85, 3.243, 19.183], [10.037, 8.228, 23.439], [7.399, 2.802, 19.135], [7.681, 0.914, 20.883], [7.404, 8.341, 20.582], [0.908, 1.23, 24.914], [8.594, 1.225, 24.956], [2.18, 8.216, 20.968], [8.922, 6.478, 23.145], [3.35, 4.73, 24.952], [4.963, 8.255, 21.228], [9.922, 7.998, 17.413], [0.853, 0.897, 13.709], [8.955, 8.432, 15.613], [0.791, 7.199, 15.461], [5.578, 10.126, 13.756], [5.956, 6.381, 16.847], [9.01, 4.77, 14.363], [6.871, 9.677, 12.234], [2.253, 8.164, 14.281], [9.722, 4.967, 16.99], [2.62, 4.982, 13.425], [3.685, 8.336, 19.334], [8.633, 8.207, 12.91], [8.738, 4.675, 19.233], [7.388, 4.779, 20.895], [3.547, 1.804, 16.673], [0.382, 4.054, 12.98], [4.784, 6.305, 19.154], [7.321, 7.05, 15.183], [8.447, 0.946, 17.581], [4.646, 4.538, 16.959], [0.492, 1.277, 17.156], [6.077, 7.699, 11.68], [5.727, 3.132, 12.272], [5.832, 0.404, 16.547], [1.142, 2.868, 14.626], [7.56, 6.149, 13.196], [2.154, 6.813, 18.72], [5.976, 2.729, 17.386], [2.988, 3.794, 15.448]]}, "structure_after_r2SCAN": {"cell_angstrom": [10.5, 10.5, 30.0], "elements": "Si Si Si O O Si O Si O O O O O Si O Si O Si O O O Si O O Si O O O O O Si Si Si O Si Si O Si O O O O Si O Si O O O O O Si Si O O O Si Si O O O Si O O Si O O O O O O O O Hf O O O Hf O O O O O O O O O O O Hf Hf O O O O Hf O Hf Hf Hf Hf Hf O O O O Hf O Hf O Hf Hf O O O O Hf O O Hf O Hf Hf Hf O O Hf Hf O Hf Hf O O O O Hf O O O O O O O O O O Gd Gd O O Gd O Gd Gd O O Gd O Gd O O Gd O O O O O O Gd O O Gd O Gd Gd", "tags": "100000100111101010100010000011111100110000011010001111111110111101101000122212212212222111111221112121211212122211211122211221112212212111221221111111111111111111111111111111", "positions_angstrom": [[5.264, 9.524, 16.929], [4.351, 6.326, 8.626], [2.448, 8.462, 7.777], [2.838, 4.144, 5.937], [7.627, 9.33, 5.079], [5.653, 1.527, 7.527], [5.124, 0.755, 8.865], [7.677, 0.293, 5.774], [6.146, 0.677, 6.207], [2.132, 10.308, 14.605], [9.72, 2.309, 12.046], [4.023, 6.641, 10.183], [3.527, 7.456, 12.471], [7.079, 5.138, 5.88], [7.237, 1.366, 11.579], [1.261, 4.443, 6.187], [1.446, 3.405, 10.338], [0.442, 7.311, 6.128], [4.048, 9.382, 10.573], [1.574, 8.473, 6.394], [0.241, 3.421, 5.386], [9.214, 2.897, 5.702], [8.02, 6.36, 9.686], [8.537, 1.519, 5.043], [8.112, 7.9, 5.709], [5.745, 7.101, 8.468], [7.882, 7.853, 7.33], [10.353, 6.924, 7.579], [0.822, 5.936, 9.835], [6.712, 4.431, 16.015], [0.263, 7.321, 9.187], [8.814, 1.333, 11.148], [9.785, 8.734, 11.832], [9.875, 8.087, 10.336], [7.291, 6.694, 8.319], [4.309, 4.074, 6.616], [7.162, 4.302, 11.123], [8.63, 1.162, 15.727], [3.362, 9.729, 8.125], [4.557, 2.524, 6.928], [8.149, 4.062, 5.318], [8.451, 0.153, 7.192], [8.473, 1.536, 8.06], [0.596, 8.846, 12.746], [3.793, 10.521, 9.433], [7.405, 5.312, 7.471], [1.457, 8.387, 9.042], [3.285, 7.091, 7.691], [7.002, 2.208, 8.13], [9.685, 7.836, 5.275], [4.433, 7.91, 11.148], [8.467, 4.98, 10.479], [9.224, 10.294, 11.637], [5.1, 5.219, 12.684], [9.257, 5.655, 11.709], [8.225, 4.248, 15.438], [2.544, 2.276, 10.943], [9.039, 1.303, 9.548], [2.039, 1.692, 12.35], [4.376, 4.826, 8.05], [3.705, 5.883, 13.112], [4.117, 8.44, 16.498], [4.003, 2.926, 11.022], [0.604, 4.39, 9.354], [0.984, 4.418, 7.807], [2.642, 1.049, 9.862], [8.36, 0.09, 14.472], [9.368, 2.627, 7.3], [9.52, 4.097, 9.612], [7.318, 6.586, 5.145], [1.026, 5.926, 5.549], [5.529, 4.662, 5.69], [8.167, 7.986, 18.661], [2.833, 6.425, 22.519], [5.32, 1.179, 24.278], [2.833, 9.924, 22.521], [5.453, 2.907, 20.234], [5.362, 6.425, 22.322], [0.115, 6.421, 22.343], [1.717, 2.545, 19.001], [5.319, 4.676, 24.276], [2.52, 1.171, 24.339], [1.344, 10.276, 18.543], [7.76, 8.173, 24.342], [0.074, 4.672, 24.299], [5.32, 8.182, 24.272], [8.089, 2.918, 22.527], [6.777, 6.431, 18.356], [0.07, 9.784, 20.197], [3.038, 4.52, 18.672], [-0.737, 1.187, 20.64], [1.458, 4.839, 20.082], [9.471, 4.638, 20.716], [5.362, 9.932, 22.318], [1.372, 6.422, 23.922], [4.426, 2.809, 14.372], [0.392, 6.543, 20.24], [0.175, 6.188, 16.96], [9.207, 1.17, 22.822], [8.245, 1.273, 18.957], [6.613, 9.923, 23.906], [9.385, 8.141, 20.62], [0.116, 9.923, 22.341], [8.351, 2.641, 15.11], [1.522, 4.591, 17.164], [1.371, 2.921, 23.922], [3.656, 6.231, 14.713], [9.204, 4.67, 22.824], [6.741, 8.81, 16.968], [6.612, 6.423, 23.909], [1.371, 9.922, 23.923], [8.089, 9.921, 22.525], [4.103, 4.608, 20.609], [9.56, 2.78, 18.66], [5.364, 2.921, 22.319], [3.815, 0.901, 14.581], [4.802, 9.974, 18.434], [4.287, 1.143, 20.754], [6.612, 2.919, 23.908], [2.52, 8.172, 24.338], [3.951, 4.675, 22.803], [0.274, 3.142, 20.27], [5.513, 6.436, 20.122], [0.117, 2.916, 22.34], [2.835, 2.924, 22.523], [5.497, 9.987, 20.333], [1.287, 1.432, 17.43], [9.466, 6.36, 18.829], [3.95, 8.176, 22.8], [3.952, 1.174, 22.802], [9.005, 9.897, 18.842], [0.076, 8.174, 24.299], [7.758, 4.669, 24.34], [4.25, 2.924, 18.678], [9.205, 8.172, 22.824], [6.8, 2.766, 18.612], [6.856, 0.972, 20.336], [6.678, 8.305, 20.063], [0.076, 1.174, 24.299], [7.762, 1.169, 24.341], [1.416, 8.309, 20.485], [8.09, 6.422, 22.53], [2.519, 4.674, 24.337], [4.208, 8.248, 20.66], [9.307, 7.834, 16.941], [0.42, 1.023, 13.678], [8.328, 8.389, 15.202], [0.68, 6.868, 15.193], [4.974, 10.798, 13.124], [5.328, 6.39, 16.379], [8.597, 4.975, 14.048], [6.881, 9.891, 12.553], [2.109, 8.145, 14.242], [9.189, 4.806, 16.617], [2.317, 5.059, 12.942], [2.905, 8.428, 18.787], [8.546, 8.173, 12.774], [8.097, 4.61, 18.77], [6.569, 4.716, 20.372], [2.832, 1.866, 16.324], [0.151, 4.293, 12.76], [4.088, 6.378, 18.674], [6.637, 7.206, 14.638], [7.691, 0.97, 17.0], [4.137, 4.54, 16.806], [-0.254, 1.0, 16.08], [5.974, 8.02, 11.627], [5.64, 2.985, 12.271], [5.156, 0.366, 15.993], [0.753, 3.068, 14.424], [7.194, 6.252, 12.72], [1.373, 6.939, 18.365], [5.394, 2.704, 16.793], [2.578, 4.117, 15.218]]}, "run_times": ["melt and quench of 2 cells with the learned potential PET-MAD, 64 runs (174 atoms): 2,160 to 6,438 s each on 4 vCPUs (AMD EPYC, Intel Xeon).", "r²SCAN relaxation in VASP, 128 runs (174 atoms): 1,332 to 7,507 s each on 16 vCPUs (AMD EPYC, Intel Xeon).", "HSE06 single point in VASP, 4 runs (174 atoms): 1,498 to 1,744 s each on 16 vCPUs (AMD EPYC)."]}